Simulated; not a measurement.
{"formula": "CsI", "space_group": "Pm-3m", "property": "sound speeds, the Debye temperature, and rough estimates of the thermal conductivity", "method": {"name": "Christoffel's equation for sound, starting from the crystal as relaxed in r²SCAN", "program": "dft", "run_in": "r²SCAN", "by_quantity": ["Debye temperature, longitudinal speed of sound, transverse speed of sound: r²SCAN, from the elastic constants"], "in_general": "The elastic constants, from strained cells in the ground state's own method, give the speeds and the Debye temperature. Cahill's model gives the conductivity of a glass, and Slack's formula a rough one for the crystal, with no scattering calculated and the anharmonicity guessed from Poisson's ratio. In our test on 51 measured crystals, with r²SCAN's elastic constants, Slack's was typically off by a factor of 2.6, either way. The ground state's own program gives the stresses. Our own scripts fit the elastic constants to them, and apply the published formulas."}, "values": {"longitudinal_sound_speed_of_a_polycrystal_in_km/s": 2.24, "shear_sound_speed_of_a_polycrystal_in_km/s": 1.3, "Debye_mean_of_the_sound_speeds_in_km/s": 1.44, "highest_sound_speed_in_any_direction_in_km/s": 2.34, "lowest_sound_speed_in_any_direction_in_km/s": 1.22, "acoustic_impedance_of_a_polycrystal_in_MRayl": 9.9, "Debye_temperature_from_the_elastic_constants_in_K": 117, "least_lattice_thermal_conductivity_at_300_K_by_Cahill's_model_in_W/(m_K)": 0.2, "lattice_thermal_conductivity_at_300_K_by_Slack's_formula_in_W/(m_K)": 2.3}, "structure": {"cell": {"a": 4.611}, "sites": [["Cs", "1a", 0, 0, 0], ["I", "1b", 0.5, 0.5, 0.5]], "relaxed_in": "r²SCAN", "starting_structure": "a measured one from the Crystallography Open Database"}, "notes_on_the_results": {"notes": ["Sound, from the elastic constants by the DFT code's r²SCAN: in a polycrystal 2.24 km/s lengthwise and 1.30 in shear, from a bulk modulus of 12.2 GPa, a shear modulus of 7.4 GPa and a density of 4.40 g/cm³. Its acoustic impedance is 9.9 MRayl.", "The three waves' speeds in km/s are 2.34, 1.22 and 1.22 along a. Over all directions they range from 1.22 to 2.34.", "Debye temperature: 117 K, from a mean speed of 1.44 km/s, which is over the single crystal's directions and weights the slowest waves most.", "Cahill's model gives 0.20 W/(m K) at 300 K for the conductivity that its lattice would have as a glass, which is roughly the least that it could have.", "Slack's formula gives 2.3 W/(m K) at 300 K, for 2 atoms in the primitive cell and a Grüneisen parameter of 1.48, which is only guessed from Poisson's ratio, 0.25. No scattering of phonons was calculated."]}, "run_times": {"this_calculation": ["r²SCAN relaxation in a fixed cell for the elastic constants, 2 runs (2 atoms, 256 k-points, 1 step): 6 s each on 4 vCPUs (Intel Xeon)."]}}